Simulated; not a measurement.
{"material": "amorphous SiO₂/largely crystalline HfO₂ with an oxide layer of 50% B and 50% Bi", "family": "dipole layers between amorphous silica and largely crystalline hafnia", "design": {"dopant": "Bi", "codopant": "B", "share": 50}, "added_cations_1e14_per_cm2": {"B": 3.63, "Bi": 3.63}, "method": "Learned potentials made this structure. NEP89 quenched the two films, and PET-MAD relaxed them, and then, with every mass set to 25 u, melted the middle of the stack at 5000 K, held it at 3200 K for 4.5 ps, cooled it to 1400 K in 9 ps and then to 100 K, and relaxed it. r²SCAN at 500 eV (PAW, Γ point, dipole correction) then relaxed it for up to 12 steps, towards 0.12 eV/Å. Atoms tagged 0 stayed where the potentials put them, and those tagged 2 moved as one body. The undoped stacks' and crystalline oxides' values were calculated beforehand in the DFT code, with the same PAW files. A threshold shift is the vacuum step of a blank, which is the same stack with a layer of HfO₂, less this stack's.", "check_against_measurements": "This method missed its check: for six elements, differences between mean shifts were 0.32 V off, where 0.25 was allowed and predicting no change gives 0.44. That supports a large change's direction, and not its size. The other quantities are unchecked. No measured shift was compared for B. No measured shift was compared for Bi.", "limits": "There is no silicon channel, gate metal or fixed charge, and the layer was put at the interface by hand. The potentials have no explicit long-range electrostatics. PET-MAD's energies favour large dipoles more than r²SCAN's do, so it probably exaggerates differences between layers. The slab's free faces can set its gap. The melt's height is fixed by an assumed volume for each oxide, which the added thickness mostly repeats.", "note": "This is one small glass. Its step scatters from glass to glass by 0.6 to 1.2 V, depending on the layer, so only the mean of many is a prediction. A state's shares are as the DFT code divides it among the atoms, and another division would give other shares.", "zero_of_the_shifts": "The blank only adds HfO₂ to HfO₂, which should shift nothing, yet its vacuum step lies 0.26 ± 0.05 V from that of the stack with no layer, for an unknown cause. So the zero of these shifts is unsure by about that much, and those from the blank were mostly more negative than the measured ones.", "threshold_shift_of_all_cells_V": {"mean": -0.601, "standard_error": 0.066, "cells": 128, "mean_from_the_stack_with_no_layer": -0.336}, "r2SCAN": {"vacuum_step_hafnia_less_silica_eV": -1.313, "slab_gap_eV": 2.718, "highest_filled_state_shares": {"O": 0.96, "Si": 0.0, "Hf": 0.04, "Bi": 0.0, "B": 0.0}, "lowest_empty_state_shares": {"O": 0.43, "Si": 0.0, "Hf": 0.08, "Bi": 0.48, "B": 0.01}, "threshold_shift_V": 0.168, "largest_force_left_eV_per_angstrom": 0.112, "dopants": {"B": {"effective_coordination_number": 2.95, "oxygen_bond_angstrom": 1.372, "share_of_its_oxygens_on_Si": 0.17, "share_of_its_oxygens_on_Hf": 0.67}, "Bi": {"effective_coordination_number": 3.83, "oxygen_bond_angstrom": 2.239, "share_of_its_oxygens_on_Si": 0.33, "share_of_its_oxygens_on_Hf": 0.67}}, "Si_O_Si_bridges": 43, "oxygens_on_one_Si": 10, "O_O_bonds": 0}, "structure_from_the_learned_potentials": {"cell_angstrom": [10.5, 10.5, 29.0], "elements": "O O O O O O O O O Si O O Si Si O Si Si Si O O O O O O O Si O O O O O Si O O O O O O O O O O Si Si Si O Si O O O Si O O O Si Si O O Si Si Si O Si O Si Si O O Si O Si Si O Hf O O Hf Hf Hf O O Hf Hf O O O O Hf O O O O Hf Hf Hf Hf Hf O O O O Hf Hf O O O Hf O Hf O O O Hf Hf O O Hf O O Hf O Hf O O O Hf Hf O O O O O O Hf O O O O O O O O O O O Bi O O O Bi O B B O Bi O O B O B O Bi O O", "tags": "01101110110101000101001000100111001000011100110111111101000100000100111121112212122111121122111111222112222212221121222222121221111122122212111111111111111111111111", "positions_angstrom": [[2.528, 2.356, 7.926], [2.448, 8.472, 11.031], [8.525, 9.875, 10.735], [9.384, 2.866, 5.653], [3.21, 4.144, 12.016], [1.829, 6.029, 10.652], [9.964, 7.433, 15.134], [5.701, 1.542, 8.311], [4.632, 2.308, 10.756], [1.579, 7.518, 10.089], [9.777, 0.232, 5.923], [2.436, 6.347, 13.254], [1.121, 2.605, 8.7], [7.648, 0.513, 11.479], [4.651, 5.591, 5.383], [5.046, 5.304, 8.538], [5.757, 1.38, 6.698], [9.843, 9.486, 9.904], [10.267, 6.33, 7.739], [6.534, 10.08, 12.245], [6.161, 8.542, 8.041], [0.676, 4.146, 8.543], [5.302, 7.742, 13.082], [8.3, 8.687, 6.371], [2.06, 7.514, 8.524], [2.782, 2.344, 6.307], [2.841, 0.537, 10.582], [6.246, 7.569, 5.598], [6.214, 5.723, 7.506], [0.018, 8.023, 10.142], [0.421, 0.077, 10.249], [9.672, 5.212, 11.756], [2.756, 3.814, 5.62], [6.211, 10.37, 6.224], [7.079, 1.7, 10.492], [10.495, 1.789, 7.859], [9.468, 9.701, 8.377], [2.093, 6.323, 6.214], [4.251, 1.66, 6.085], [4.712, 9.279, 10.084], [1.216, 2.475, 10.282], [6.711, 7.867, 10.805], [6.706, 8.83, 6.544], [8.045, 3.649, 6.24], [3.506, 9.675, 11.075], [1.792, 3.37, 15.472], [3.29, 5.213, 6.202], [7.854, 8.062, 13.359], [8.538, 4.406, 12.57], [4.859, 6.642, 9.444], [1.384, 1.065, 11.035], [5.736, 4.012, 9.298], [3.774, 1.825, 13.151], [9.8, 6.675, 12.5], [1.117, 7.121, 7.253], [4.341, 3.001, 12.178], [1.428, 1.684, 5.659], [7.371, 4.934, 5.411], [9.78, 4.975, 8.505], [2.081, 5.297, 12.085], [6.162, 5.963, 5.9], [6.855, 2.518, 6.263], [9.676, 9.382, 6.807], [8.59, 4.231, 7.68], [10.389, 1.69, 6.227], [5.666, 8.07, 9.55], [3.717, 4.89, 7.732], [0.492, 8.458, 6.561], [6.59, 8.411, 12.377], [9.42, 5.218, 10.126], [5.816, 2.412, 9.676], [9.455, 7.85, 13.584], [3.425, 9.095, 23.617], [1.799, 5.191, 18.791], [8.515, 1.387, 18.489], [1.413, 3.031, 18.946], [1.676, 2.694, 23.186], [1.677, 7.943, 23.184], [3.886, 7.226, 14.399], [6.928, 6.654, 23.553], [8.662, 0.252, 15.266], [3.426, 5.279, 22.086], [5.177, 7.942, 23.185], [10.409, 5.313, 19.802], [8.294, 5.781, 17.541], [5.12, 2.564, 19.037], [3.437, 5.062, 19.979], [10.43, 0.029, 22.086], [8.225, 4.492, 15.594], [1.176, 0.945, 15.277], [10.424, 3.845, 23.61], [5.175, 9.409, 21.797], [10.142, 0.583, 13.882], [0.818, 7.73, 16.737], [5.236, 4.873, 18.917], [3.122, 1.951, 19.04], [8.638, 6.372, 19.386], [6.986, 0.007, 19.919], [10.427, 6.655, 23.553], [3.428, 1.405, 23.559], [1.677, 4.158, 21.795], [3.443, 9.92, 16.477], [6.005, 8.308, 17.655], [8.679, 9.413, 21.793], [1.679, 1.432, 21.605], [8.68, 6.684, 21.598], [8.676, 2.692, 23.179], [10.427, 9.096, 23.61], [6.334, 1.136, 18.373], [6.924, 3.843, 23.606], [5.173, 1.43, 21.599], [6.928, 1.403, 23.55], [8.683, 9.746, 19.057], [1.539, 9.075, 19.457], [5.176, 6.681, 21.601], [2.008, 7.263, 18.67], [5.175, 2.693, 23.18], [8.676, 4.162, 21.791], [8.682, 1.433, 21.597], [10.426, 5.278, 22.084], [1.679, 6.68, 21.601], [6.927, 0.027, 22.084], [1.63, 9.581, 17.554], [3.427, 3.846, 23.612], [10.456, 0.009, 19.916], [6.926, 5.278, 22.084], [3.427, 0.028, 22.09], [7.055, 5.209, 19.92], [3.478, 4.252, 17.72], [10.089, 8.203, 18.626], [5.027, 10.008, 18.005], [2.958, 0.048, 19.822], [1.679, 9.407, 21.793], [8.678, 7.945, 23.181], [4.909, 8.381, 15.993], [3.426, 6.654, 23.556], [10.427, 1.404, 23.556], [5.174, 4.16, 21.79], [5.164, 6.72, 18.333], [6.927, 9.094, 23.61], [6.748, 1.213, 16.392], [6.404, 4.341, 17.212], [0.881, 5.72, 16.929], [7.702, 9.712, 17.203], [3.781, 9.928, 12.66], [10.43, 4.867, 15.004], [4.243, 5.548, 15.231], [10.237, 9.218, 13.284], [10.193, 2.659, 14.789], [7.506, 3.066, 13.783], [1.026, 1.176, 12.563], [7.731, 0.273, 16.196], [0.982, 2.275, 15.24], [5.657, 3.611, 12.882], [9.862, 2.434, 19.768], [8.552, 1.284, 12.607], [3.278, 1.338, 17.265], [7.604, 4.85, 16.78], [7.534, 8.045, 19.143], [3.836, 0.504, 13.508], [3.962, 0.235, 14.822], [3.977, 3.559, 15.794], [0.611, 4.562, 12.296], [2.381, 8.197, 15.574]]}, "structure_after_r2SCAN": {"cell_angstrom": [10.5, 10.5, 29.0], "elements": "O O O O O O O O O Si O O Si Si O Si Si Si O O O O O O O Si O O O O O Si O O O O O O O O O O Si Si Si O Si O O O Si O O O Si Si O O Si Si Si O Si O Si Si O O Si O Si Si O Hf O O Hf Hf Hf O O Hf Hf O O O O Hf O O O O Hf Hf Hf Hf Hf O O O O Hf Hf O O O Hf O Hf O O O Hf Hf O O Hf O O Hf O Hf O O O Hf Hf O O O O O O Hf O O O O O O O O O O O Bi O O O Bi O B B O Bi O O B O B O Bi O O", "tags": "01101110110101000101001000100111001000011100110111111101000100000100111121112212122111121122111111222112222212221121222222121221111122122212111111111111111111111111", "positions_angstrom": [[2.528, 2.356, 7.926], [2.44, 8.372, 11.039], [8.281, 9.761, 10.59], [9.384, 2.866, 5.653], [3.064, 4.147, 11.883], [1.644, 5.984, 10.575], [9.734, 7.335, 15.004], [5.701, 1.542, 8.311], [4.455, 2.283, 10.637], [1.514, 7.501, 10.066], [9.777, 0.232, 5.923], [2.126, 6.244, 13.196], [1.121, 2.605, 8.7], [7.534, 0.425, 11.424], [4.651, 5.591, 5.383], [5.046, 5.304, 8.538], [5.757, 1.38, 6.698], [9.713, 9.472, 9.918], [10.267, 6.33, 7.739], [6.424, 10.031, 12.237], [6.161, 8.542, 8.041], [0.676, 4.146, 8.543], [5.071, 7.712, 12.95], [8.3, 8.687, 6.371], [2.06, 7.514, 8.524], [2.782, 2.344, 6.307], [2.609, 0.403, 10.361], [6.246, 7.569, 5.598], [6.214, 5.723, 7.506], [-0.023, 8.055, 10.143], [0.089, 0.162, 10.442], [9.491, 5.106, 11.681], [2.756, 3.814, 5.62], [6.211, 10.37, 6.224], [6.932, 1.683, 10.553], [10.495, 1.789, 7.859], [9.468, 9.701, 8.377], [2.093, 6.323, 6.214], [4.251, 1.66, 6.085], [4.637, 9.286, 9.982], [1.168, 2.457, 10.284], [6.594, 7.816, 10.784], [6.706, 8.83, 6.544], [8.045, 3.649, 6.24], [3.411, 9.654, 10.95], [1.651, 3.266, 15.212], [3.29, 5.213, 6.202], [7.639, 7.961, 13.331], [8.401, 4.236, 12.47], [4.79, 6.645, 9.405], [1.271, 1.037, 11.024], [5.712, 4.018, 9.326], [3.714, 1.899, 13.075], [9.577, 6.557, 12.426], [1.117, 7.121, 7.253], [4.223, 3.044, 12.043], [1.428, 1.684, 5.659], [7.371, 4.934, 5.411], [9.78, 4.975, 8.505], [1.88, 5.227, 11.983], [6.162, 5.963, 5.9], [6.855, 2.518, 6.263], [9.676, 9.382, 6.807], [8.59, 4.231, 7.68], [10.389, 1.69, 6.227], [5.602, 8.063, 9.509], [3.717, 4.89, 7.732], [0.492, 8.458, 6.561], [6.41, 8.362, 12.334], [9.302, 5.189, 10.068], [5.735, 2.408, 9.668], [9.243, 7.753, 13.481], [3.13, 9.018, 23.299], [1.517, 5.067, 18.509], [8.256, 1.26, 18.152], [1.118, 2.916, 18.641], [1.381, 2.617, 22.868], [1.382, 7.866, 22.866], [3.653, 7.135, 14.243], [6.633, 6.577, 23.235], [8.547, 0.095, 15.098], [3.13, 5.202, 21.768], [4.881, 7.865, 22.867], [10.107, 5.207, 19.487], [7.934, 5.755, 17.214], [4.879, 2.476, 18.754], [3.153, 4.936, 19.694], [10.135, -0.048, 21.768], [7.941, 4.375, 15.324], [1.056, 0.813, 15.215], [10.129, 3.768, 23.292], [4.88, 9.332, 21.479], [10.039, 0.451, 13.743], [0.593, 7.619, 16.539], [4.96, 4.78, 18.666], [2.865, 1.891, 18.832], [8.35, 6.299, 19.063], [6.694, -0.048, 19.615], [10.132, 6.578, 23.235], [3.133, 1.328, 23.241], [1.382, 4.082, 21.477], [3.139, 9.879, 16.239], [5.726, 8.196, 17.385], [8.384, 9.336, 21.475], [1.384, 1.355, 21.287], [8.385, 6.607, 21.281], [8.381, 2.615, 22.861], [10.132, 9.02, 23.293], [6.037, 1.028, 18.045], [6.628, 3.766, 23.288], [4.878, 1.353, 21.281], [6.632, 1.326, 23.232], [8.392, 9.648, 18.781], [1.265, 8.976, 19.216], [4.881, 6.604, 21.283], [1.716, 7.152, 18.412], [4.88, 2.616, 22.862], [8.381, 4.085, 21.474], [8.387, 1.356, 21.279], [10.131, 5.201, 21.766], [1.384, 6.604, 21.283], [6.632, -0.05, 21.766], [1.349, 9.483, 17.335], [3.131, 3.769, 23.294], [10.174, -0.068, 19.614], [6.63, 5.202, 21.766], [3.131, -0.049, 21.772], [6.783, 5.112, 19.615], [3.214, 4.152, 17.459], [9.797, 8.088, 18.389], [4.746, 9.903, 17.727], [2.697, -0.042, 19.554], [1.384, 9.33, 21.475], [8.383, 7.868, 22.863], [4.614, 8.288, 15.75], [3.131, 6.577, 23.238], [10.132, 1.327, 23.238], [4.879, 4.083, 21.472], [4.862, 6.627, 18.072], [6.632, 9.018, 23.292], [6.547, 1.09, 16.069], [6.105, 4.234, 16.924], [0.653, 5.577, 16.667], [7.419, 9.584, 16.936], [3.725, 10.036, 12.482], [10.277, 4.71, 14.763], [4.062, 5.455, 15.026], [10.053, 9.094, 13.116], [10.032, 2.505, 14.721], [7.285, 2.944, 13.657], [1.077, 1.115, 12.59], [7.53, 0.14, 15.941], [0.85, 2.145, 15.112], [5.539, 3.702, 12.695], [9.564, 2.328, 19.421], [8.534, 1.154, 12.485], [3.045, 1.274, 17.074], [7.288, 4.772, 16.482], [7.234, 7.964, 18.903], [3.745, 0.562, 13.371], [3.831, 0.239, 14.674], [3.822, 3.455, 15.574], [0.436, 4.449, 12.193], [2.121, 8.133, 15.351]]}, "run_times": ["melt and quench of 2 cells with the learned potential PET-MAD, 64 runs (164 atoms): 2,165 to 8,249 s each on 4 vCPUs (AMD EPYC, Intel Xeon).", "r²SCAN relaxation, 128 runs (164 atoms): 113 to 926 s each on 16 vCPUs (AMD EPYC, Intel Xeon).", "HSE06 single point, 4 runs (164 atoms): 850 to 1,168 s each on 16 vCPUs (Intel Xeon)."]}